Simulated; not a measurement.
{"formula": "SrCa3Ge2", "space_group": "Pmc2_1", "property": "point defect", "of": {"defect": "B on Ge's site", "site": ["Ge", "2a", 0, 0.3563, 0.7557]}, "method": {"name": "HSE06 supercell at one k-point, with the atoms held where r²SCAN left them after a search in PBEsol, and corrected for its size", "program": "VASP 6.6.1, with our DFT code for the band gap and the permittivities, our DFT code for the step to the valence-band top, and pydefect 0.10.1 for the correction", "known_error": "Only two deep acceptors' levels were checked, which were 0.06 and 0.13 eV deeper than measured. Any check of this hybrid's levels against measurement, here or in the notes, used r²SCAN's step from the supercell's highest filled level to the valence-band top. None was repeated with the hybrid's own step, which is used here. That step is calculated in our DFT code, and is taken to be the same in VASP."}, "notes": ["Each charge's spin was chosen at a k-point that splits degenerate levels, and in PBEsol unless another came close there, so a higher one may be the true one. Only the nearest neighbours are listed, so longer bonds may be left out."], "caution": "Some of these results are doubtful; see the notes after them.", "values": {"host_band_gap_eV": 0.82, "stable_charges": [1, 0, -1], "transition_levels": [{"charges": "+1/0", "above_valence_band_eV": 0.04, "below_conduction_band_eV": 0.78}, {"charges": "0/-1", "above_valence_band_eV": 0.46, "below_conduction_band_eV": 0.36}]}, "structure": {"cell": {"a": 4.894, "b": 9.051, "c": 7.909}, "sites": [["Sr", "2a", 0, 0.071, 0], ["Ca", "2a", 0, 0.33, 0.3693], ["Ca", "2b", 0.5, 0.1798, 0.6684], ["Ca", "2b", 0.5, 0.4262, 0.0429], ["Ge", "2a", 0, 0.3563, 0.7557], ["Ge", "2b", 0.5, 0.1489, 0.2795]], "relaxed_in": "r²SCAN", "starting_structure": "a calculated one from the Alexandria database"}, "ground_state": {"method": "r²SCAN", "program": "our DFT code", "energy_above_hull_meV_per_atom": 6, "magnetic_order": "none"}, "notes_on_the_results": {"notes": ["Charges from +1 to −1 were calculated, in a supercell of 48 atoms whose images lie 12.0 Å apart. There, at one mean-value k-point, away from Γ, VASP relaxed ten defect structures with PBEsol, and then, with r²SCAN, the best at each charge that the defect held. A relaxation stops, often at its first step in the second functional, once it is predicted to gain under 4 meV more in the first or 8 meV in the second, and that gain is counted. One that runs out of steps may have up to 50 meV left. The size correction (after Kumagai and Oba) uses a static permittivity of 23 to 26 by axis. Of two sites it is on the one that is lowest at a charge of −1, by 0.13 eV in PBEsol. Its other charges were started only there, and on another site its levels may differ.", "VASP then ran HSE06 on three of the defect's structures and on the perfect cell, with the atoms held. Those are the states that were stable in r²SCAN or might become so, and the hybrid hasn't tested any other charge. The valence-band top is the perfect cell's highest level, moved by HSE06's own step from its k-point to the true top, and the gap of 0.8 eV is HSE06's by our DFT code. The step from the perfect cell's highest filled level to the valence-band top is 0.12 eV, by two HSE06 runs in our DFT code on r²SCAN's structures: the perfect supercell at its one k-point, and the crystal's own cell on a k-mesh. Having only one k-point shifts that level, usually downwards through the exact exchange, and counting the step from it cancels that error.", "As the Fermi level rises through the gap, the defect's charge goes from +1 to 0, then −1. (+1/0) lies 0.04 eV above the valence-band top and 0.78 eV below the conduction-band bottom. (0/−1) lies 0.46 eV above the valence-band top and 0.36 eV below the conduction-band bottom.", "Counting from the valence-band top, the study from r²SCAN's energies, in the same gap, has (+1/0) at 0.04 eV; (0/−1) at 0.49 eV.", "At a charge of −1, it has 7 Ca at 2.73 to 3.76 Å and 1 Sr at 2.97 Å, where Ge had 8 Ca at 2.98 to 3.56 Å and 1 Sr at 3.23 Å (of which 1 Ca is now 3.77 Å away). At a charge of 0, with one unpaired electron and 53% of the atoms' spin on one B, it has 6 Ca at 2.77 to 3.51 Å and 1 Sr at 2.97 Å, where Ge had 8 Ca at 2.98 to 3.56 Å and 1 Sr at 3.23 Å (of which 2 Ca are now 3.82 Å away). At a charge of +1, with two unpaired electrons and 53% of the atoms' spin on one B, it has 6 Ca at 2.85 to 3.57 Å and 1 Sr at 3.03 Å, where Ge had 8 Ca at 2.98 to 3.56 Å and 1 Sr at 3.23 Å (of which 2 Ca are now 3.77 to 3.85 Å away).", "The level (+1/0) lies so near the valence-band top that the charge +1 may not be stable.", "The remaining notes are on the crystal's structure and ground state.", "At its size, the gap in r²SCAN is typically 20 to 40% too narrow, by our tests, and can be under half the real one."]}, "run_times": {"this_property": ["Our DFT code, r²SCAN single point (12 atoms, 45 k-points): 31 s on 4 vCPUs (Intel Xeon).", "Our DFT code, HSE06 single point with band energies (12 atoms, 54 k-points, bands at 2 k-points): 3.1 min on 16 vCPUs (AMD EPYC).", "Our DFT code, r²SCAN single point with band energies (12 atoms, 72 k-points, bands at 4 k-points): 28 s on 4 vCPUs (Intel Xeon).", "Our DFT code, r²SCAN DFPT Γ-point phonons, permittivity and Born charges with their ground state (12 atoms, 108 k-points, further k-points of its own for the field's response): 2.1 min on 16 vCPUs (AMD EPYC).", "pydefect, finite-size charge corrections, 13 runs: 2 to 3 s each on 4 vCPUs (AMD EPYC), summing to 27 s.", "Our DFT code, HSE06 single point of the perfect supercell for the step to the valence-band top (48 atoms, 1 k-point): 13 s on 16 vCPUs (Intel Xeon).", "Our DFT code, HSE06 single point with band edges for the step to the valence-band top (12 atoms, 60 k-points): 74 s on 16 vCPUs (Intel Xeon).", "Its runs, timed or not, include those on the perfect crystal, and the semilocal search for the defect's structures."]}}